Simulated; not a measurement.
{"formula": "MgNpS3", "space_group": "P2_1/m", "property": "electric field gradients and quadrupole couplings", "method": {"name": "r²SCAN", "program": "dft", "known_error": "In our tests on 74 crystals, none a known magnet or with a U, 83 quadrupole couplings lay typically 10% from the measured ones, but small ones can be far off, and in four salts with nearly degenerate d orbitals Fe's Mössbauer splittings were mostly 1.6 to 3 times too large."}, "notes": ["The gradients are for atoms at rest. Vzz is the tensor's principal value of largest size. A coupling is the size of eQVzz/h, for the isotope's tabulated quadrupole moment Q (Stone, IAEA, INDC(NDS)-0833, 2021). A site's number counts its element's sites in the structure's order.", "Spin–orbit coupling is left out, which can move the gradients at and beside Np. In our tests it moved some heavy elements' by next to nothing, and Bi's in Bi₂Se₃ by over half.", "The gradients are those of the magnetic state, whose order, uneven filling of the orbitals or slight distortion can give a site a gradient or an asymmetry that the structure's symmetry forbids. Where it makes a site's atoms differ, the largest is given. An NQR line leaves out the hyperfine field of that order, which would split it.", "The remaining notes are on the crystal's structure and ground state.", "A partly filled 5f shell has several states in r²SCAN, and a calculation can end in one that is up to 0.1 eV per atom above the lowest, with another gap and another ranking of the magnetic orders.", "The ground state's moments on neptunium are the spins alone, without the orbital moments that spin–orbit coupling brings. The real moments on neptunium, and their order, may be quite different, or they may vanish.", "r²SCAN puts the filled 5f levels of neptunium too high and the empty ones too low, so the real gap may be much wider than r²SCAN's.", "r²SCAN can choose the wrong magnetic order, or give one to a crystal that really has none."], "caution": "Some of these results are doubtful; see the notes after them.", "structure": {"cell": {"a": 7.287, "b": 3.813, "c": 7.585, "beta": 95.39}, "sites": [["Mg", "2e", 0.1334, 0.25, 0.1637], ["Np", "2e", 0.6213, 0.25, 0.2711], ["S", "2e", 0.1033, 0.25, 0.8264], ["S", "2e", 0.3085, 0.25, 0.4703], ["S", "2e", 0.618, 0.25, 0.8812]], "relaxed_in": "r²SCAN", "starting_structure": "a calculated one from the Alexandria database"}, "values": {"sites": {"Mg": {"Vzz_1e21_V_per_m2": -0.63, "asymmetry": 0.18, "Vzz_axis": "towards a neighbouring S", "isotope": "25Mg", "quadrupole_coupling_size_MHz": 3.05, "highest_NQR_line_MHz": 0.908}, "Np": {"Vzz_1e21_V_per_m2": null}, "S1": {"Vzz_1e21_V_per_m2": -4.14, "asymmetry": 0.16, "isotope": "33S", "quadrupole_coupling_size_MHz": 6.95, "highest_NQR_line_MHz": 3.49}, "S2": {"Vzz_1e21_V_per_m2": 2.76, "asymmetry": 0.19, "isotope": "33S", "quadrupole_coupling_size_MHz": 4.63, "highest_NQR_line_MHz": 2.33}, "S3": {"Vzz_1e21_V_per_m2": -0.64, "asymmetry": 0.85, "isotope": "33S", "quadrupole_coupling_size_MHz": 1.07, "highest_NQR_line_MHz": 0.596}}}, "ground_state": {"method": "r²SCAN", "program": "dft", "energy_above_hull_meV_per_atom": 63, "magnetic_order": "antiferromagnetic"}, "notes_on_the_results": {"notes": ["In 10²¹ V/m², Vzz comes out as +13.9 (asymmetry 0.79) at Np. That isn't given as a value, since the f shell may be partly filled, and this calculation can't be relied on for which of its orbitals are filled.", "Where the asymmetry is near 1, Vzz's sign and axis say little."]}, "run_times": {"this_property": ["r²SCAN single point with electric field gradients (20 atoms, 120 k-points, spin-polarised): 80 s on 16 vCPUs (Intel Xeon)."]}}